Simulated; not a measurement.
{"formula": "Ca3LaP2N", "space_group": "Immm", "property": "lattice thermal conductivity", "of": {"temperature_K": 300}, "method": {"name": "harmonic phonons by finite displacements in r²SCAN", "program": "Our DFT code for the forces and phonopy 4.13 for the interpolation, with our own scripts for the force constants and sums", "known_error": "In our tests of r²SCAN, 11 of 136 crystals with a measured structure had an imaginary mode, and in 7 crystals whose lowest mode was at 20i to 73i cm⁻¹, VASP's lay within 9 cm⁻¹ of it."}, "notes": ["Wavevectors q are in the reciprocal axes of the conventional cell."], "structure": {"cell": {"a": 4.659, "b": 4.799, "c": 14.994}, "sites": [["Ca", "2a", 0, 0, 0], ["Ca", "4j", 0.5, 0, 0.1734], ["La", "2c", 0.5, 0.5, 0], ["P", "4j", 0.5, 0, 0.3631], ["N", "2b", 0, 0.5, 0.5]], "relaxed_in": "r²SCAN", "starting_structure": "a calculated one from the Alexandria database"}, "values": {"conductivity_W_per_m_K": null}, "ground_state": {"method": "r²SCAN", "program": "our DFT code", "energy_above_hull_meV_per_atom": 60, "magnetic_order": "none"}, "notes_on_the_results": {"notes": ["No conductivity was calculated, since the Boltzmann equation needs every phonon to be real.", "There are imaginary modes at 4 of the 5 wavevectors that were calculated. The lowest calculated mode is 116i cm⁻¹ at q = (1/2, 0, 1/2). It has 67% of its kinetic energy on N, 14% on La and 12% on P, and moves the atoms mostly along c. N moves furthest. So the crystal would distort at 0 K, unless zero-point motion prevents it. Heat can make such a structure stable, which harmonic phonons can't show.", "The remaining notes are on the crystal's structure and ground state.", "At its size, the gap in r²SCAN is typically 20 to 40% too narrow, by our tests, and can be under half the real one."]}, "run_times": {"this_property": ["Our DFT code, r²SCAN single point (7 atoms, 288 k-points): 10 s on 4 vCPUs (AMD EPYC).", "Our DFT code, r²SCAN single point, 39 runs: from 8 s (7 atoms, 288 k-points) to 22 s (14 atoms, 144 k-points) on 16 vCPUs (AMD EPYC), summing to 10 min.", "Our DFT code, r²SCAN DFPT permittivity and Born charges with their ground state (7 atoms, 147 k-points, 588-point k-mesh for the density and further k-points of its own for the field's response): 45 s on 16 vCPUs (AMD EPYC).", "phonopy, phonon spectrum and thermal properties from given force constants (7 atoms): 2 s on 4 vCPUs (Intel Xeon).", "phonopy, phonon density of states from given force constants (7 atoms): 2 s on 4 vCPUs (Intel Xeon).", "Together these used 2.9 vCPU-hours."]}}